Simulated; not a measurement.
{"fragment": "IrHF5", "formula": "IrHF5", "face": "IrAl(110)", "about": "Part of a network of reactions for the thermal atomic layer deposition of IrAl on itself. The slab was cut from the crystal at rev-vdW-DF2's lattice (a = 3.006 Å), and is 6.5 Å thick, with its lowest 50% of atoms held and Al and Ir outermost. In rev-vdW-DF2 it had the lowest surface energy, by only 1 to 3%, of 8 endings of 5 low-index faces that aren't polar, each in its smallest cell, at chemical potentials midway between those of the film's equilibria with its two neighbouring solids. In rev-vdW-DF2's tests of this slab with Cl, CO and an adatom, a finer k-mesh than the energies' moved an energy of adsorption by up to 0.04 eV (2.2%), a wider cell (where the site was the same) by 0.02 eV (1.0%), and more held layers by 0.08 eV (4.1%), where the percentages are of those energies' mean size.", "method": "Plane-wave PAW DFT. rev-vdW-DF2 made the structures and vibrations, from starts that learned potentials proposed, and r²SCAN+rVV10, optB88-vdW and RPBE are single points on those structures. optB88-vdW is close kin to rev-vdW-DF2, so their agreement shows little, and RPBE has no dispersion, so it binds large fragments too weakly. A star marks what is adsorbed. Each fragment is alone in its cell on a clean face, where a film that grows is crowded and rough. Energies are electronic, with no zero-point energy unless they say so. The slab is Al32Ir32, with its lowest 32 atoms held, in a cell of 1.02 nm² by 25 Å, with a dipole correction. Its k-mesh is 2×2 shifted for structures and 3×3 for energies, which are extrapolated from a Gaussian smearing of 0.2 eV. Each energy had a search for lower electronic states. rev-vdW-DF2's also tested for a magnet, and the other methods have spin only where it found one. Free molecules and solids were relaxed in rev-vdW-DF2 too, in cells and meshes of their own, and each method has one cutoff for them and the slab. Atoms count as bonded within 1.22 times the sum of their covalent radii plus 0.1 Å, and hollows of different stacking aren't told apart. Wavenumbers are with the slab held still, so by the reduced mass the stretch of a bond to one of its atoms is too low, by up to about half where that atom is much the lighter.", "search": "The learned potential PET-MAD relaxed 112 starts, which were made by docking it at random sites. It then tried 96 changes to the lowest. Another learned potential relaxed 144 more starts. DFT relaxed 3 of the proposed structures.", "known_errors": ["Against 9 binding energies of H, O and small molecules on Ru, Rh and Ir, derived from measurements, the mean absolute error was 0.33 eV (29% of the mean size) in rev-vdW-DF2, 0.49 (43%) in r²SCAN+rVV10, 0.33 (29%) in optB88-vdW and 0.29 (25%) in RPBE. In rev-vdW-DF2, all of them were too strong. RPBE's error is mostly that of NH₃ and two alkanes, which it binds too weakly or not at all. In rev-vdW-DF2, 7 differences between them of over 0.2 eV (0.61 on average) were 25% off, and 100% had the right sign. So rev-vdW-DF2 missed our pass mark (0.2 eV and 25%, with differences under 50% off and 85% right in sign). Trends between faces are barely tested. No measured case had a halogen, a precursor or a large ligand, or was on Mo or a compound.", "In all 26 whole reactions that were checked against tabulated enthalpies (of metal halides, carbonyls and RuO₄), all four methods put the way from the gaseous precursor to the film too far uphill, by a mean 1.6 to 1.9 eV a molecule (47% to 57% of the mean size). Their spread doesn't show this error, and how it's shared among the steps is unknown.", "A random 75 early fragments were searched again, about three times as hard and from another seed. In rev-vdW-DF2 that found a state over 0.1 eV lower (3% of a mean formation energy) in 6 of them, by at most 0.8 eV. The larger ones among them had had about 50 to 65 starts on PET-MAD, where later ones have 112."], "first_starts_that_became_something_else_on_PET-MAD": {"IrHF4* + F*": 42, "IrHF3* + 2 F*": 18, "IrF5* + H*": 17, "IrF4* + F* + H*": 7}, "formation_energy_eV": {"reaction": "Ir(solid) + 5 HF(g) → IrHF5* + 2 H2(g)", "rev-vdW-DF2": 0.7, "r²SCAN+rVV10": 0.34, "optB88-vdW": 0.0, "RPBE": 1.93, "range": "1.93 eV, 260% of their mean size (0.70 eV without RPBE)", "signs": "too near zero to tell"}, "in_rev-vdW-DF2": {"bonded": "Ir to 1 Ir; F to 1 Al (×4); H to 2 Al and 1 Ir", "bonds_to_the_slab_Å": {"Ir1–Ir(s)": [2.66], "F2–Al(s)": [1.89], "F3–Al(s)": [1.89], "F5–Al(s)": [1.85], "F6–Al(s)": [1.85], "H7–Ir(s)": [1.64], "H7–Al(s)": [2.03, 2.03]}, "own_bonds_Å": {"Ir1–F2": 2.09, "Ir1–F3": 2.09, "Ir1–F4": 1.95, "Ir1–F5": 2.07, "Ir1–F6": 2.07, "Ir1–H7": 1.76}, "bader_charge_e": -2.43, "bader_charges_e": {"Ir1": 1.46, "F2": -0.74, "F3": -0.74, "F4": -0.56, "F5": -0.75, "F6": -0.75, "H7": -0.34}, "work_function_eV": {"clean": 5.22, "with_it": 6.64}, "d_band_centre_of_the_bonded_atoms_when_clean_eV": -1.69, "largest_move_of_a_slab_atom_Å": 0.42, "structure_Å": "Ir1 0.00 0.00 2.25; F2 0.45 -2.04 2.18; F3 2.08 0.26 2.18; F4 -0.19 0.14 4.18; F5 -2.06 -0.22 2.17; F6 -0.48 2.02 2.17; H7 0.80 -0.57 0.78; Ir(s) -0.12 0.08 -0.41; Al(s) 0.80 -2.56 0.40; Al(s) 2.68 0.10 0.40; Al(s) -2.62 -0.01 0.42; Al(s) -0.86 2.47 0.42"}, "doubts": ["Some of these results are doubtful; see the notes after them."], "notes_on_the_results": {"doubts": ["In DFT 2 of its 3 starts didn't stay whole, and the lowest of those became IrF5* + H*, so this minimum may be a high and short-lived one, whose energy is no guide to how strongly the face binds it."]}, "run_times": ["a search for a fragment's poses with the learned potential PET-MAD (71 atoms): 686 s on 16 vCPUs (Intel Xeon).", "relaxations with a learned potential, and not DFT (71 atoms): 37 s on one shared H100.", "rev-vdW-DF2 relaxation of a slab, 4 runs (64 to 71 atoms): 18 to 361 s each on 16 vCPUs (AMD EPYC, Intel Xeon).", "rev-vdW-DF2 single point on a slab, with a search for lower electronic states, 3 runs (64 to 71 atoms): 13 to 281 s each on 16 vCPUs (AMD EPYC, Intel Xeon).", "r²SCAN+rVV10 single point on a slab, with a search for lower electronic states, 2 runs (64 to 71 atoms): 79 to 394 s each on 16 vCPUs (AMD EPYC, Intel Xeon).", "optB88-vdW single point on a slab, with a search for lower electronic states, 2 runs (64 to 71 atoms): 28 to 30 s each on 16 vCPUs (AMD EPYC).", "RPBE single point on a slab, with a search for lower electronic states, 2 runs (64 to 71 atoms): 19 to 32 s each on 16 vCPUs (AMD EPYC).", "rev-vdW-DF2 force constants of an adsorbate by finite differences in the DFT code, 2 runs (71 atoms): 149 to 213 s each on 16 vCPUs (AMD EPYC)."]}